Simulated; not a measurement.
{"formula": "La2Pt4AuGe3", "space_group": "P-4m2", "property": "orbital make-up of the electronic states", "method": {"name": "r²SCAN, with Löwdin's projections of the states", "program": "our DFT code", "known_error": "In our tests on 61 crystals, our DFT code and VASP agreed within 0.05 eV on a centre and 1 point on a share nine times in ten, but another choice of orbitals often changes a share by 10 to 60% of itself, and typically moves a centre by 0.1 eV, or by 0.3 for an early metal's d and 0.7 for a metal's p."}, "notes": ["Our DFT code projects the states on free atoms' orbitals, made orthogonal by Löwdin's method, and our own script averages over energy, so counts and shares are approximate.", "A shell's centre is the mean energy of the middle 80% of its filled states, over all its element's atoms, and its marks are the means around their 10% and 90% points. Its count includes its share of the bonds, so a formally empty shell has one too.", "Energies are from the Fermi level, and states are counted down to −12 eV, or −17 for La 5d, Ge 4s and Ge 4p. A shell may have gaps between its marks, so its centre is a mean and needn't be a level. Weight in a distant band can pull a mark far out, and the centre too.", "Densities of states are of both spins, and are converged to about 5%, except beside narrow peaks and in dips. Those at the Fermi level are averaged over about 0.1 eV, so beside a steep edge they take in its tail.", "The rest of the states lies in shells that aren't named, such as most elements' outer s, or in no orbital, as between the atoms. Most metals' empty p shells aren't projected on, so their neighbours' counts and shares take in part of that weight.", "The d shell of La is wide enough to take in part of the neighbours' states, so its weight in the filled states and at the Fermi level can be too high.", "The f shell of La is empty in the free atom, so its count is mixed in from other states, and its weight in the filled states and at the Fermi level depends much on the projection.", "These states are calculated without spin–orbit coupling, which would split Au 5d and Pt 5d."], "values": {"filled_shells": {"La 5d": {"electrons_per_atom": 2.0, "centre_eV": -2.91, "lower_mark_eV": -7.7, "upper_mark_eV": -0.3}, "La 4f": {"electrons_per_atom": 0.2, "centre_eV": -2.19, "lower_mark_eV": -5.4, "upper_mark_eV": -0.3}, "Pt 5d": {"electrons_per_atom": 9.0, "centre_eV": -3.64, "lower_mark_eV": -5.6, "upper_mark_eV": -1.7}, "Au 5d": {"electrons_per_atom": 9.6, "centre_eV": -4.76, "lower_mark_eV": -6.0, "upper_mark_eV": -2.2}, "Ge 4s": {"electrons_per_atom": 1.4, "centre_eV": -9.16, "lower_mark_eV": -10.5, "upper_mark_eV": -2.7}, "Ge 4p": {"electrons_per_atom": 2.8, "centre_eV": -3.77, "lower_mark_eV": -6.3, "upper_mark_eV": -0.5}}, "states_at_the_fermi_level_per_eV_per_atom": 0.45, "mean_states_per_eV_per_atom_in_ranges_from_the_fermi_level": {"−1.5 to 0 eV": 0.48, "−0.3 to 0 eV": 0.53, "0 to 0.3 eV": 0.43, "0 to 1.5 eV": 0.46}, "shares_at_the_fermi_level_percent": {"Ge 4p": 29, "Pt 5d": 28, "La 5d": 25, "La 4f": 3, "Au 5d": 3, "Ge 4s": 2, "the rest": 10}, "states_at_the_fermi_level_per_eV_per_atom_of_its_element": {"La 5d": 0.56, "La 4f": 0.072, "Pt 5d": 0.32, "Au 5d": 0.12, "Ge 4s": 0.035, "Ge 4p": 0.44}}, "structure": {"cell": {"a": 4.387, "c": 10.368}, "sites": [["La", "2g", 0, 0.5, 0.2554], ["Pt", "1a", 0, 0, 0], ["Pt", "1b", 0.5, 0.5, 0], ["Pt", "2g", 0, 0.5, 0.6446], ["Au", "1c", 0.5, 0.5, 0.5], ["Ge", "1d", 0, 0, 0.5], ["Ge", "2g", 0, 0.5, 0.8774]], "relaxed_in": "r²SCAN", "starting_structure": "a calculated one from the Alexandria database"}, "ground_state": {"method": "r²SCAN", "program": "our DFT code", "energy_above_hull_meV_per_atom": 60, "magnetic_order": "none"}, "notes_on_the_results": {"notes": ["Within 1.5 eV of the Fermi level the density of states, per eV and atom and averaged over about 0.1 eV, is highest (0.69) at −0.50 eV. Within 1.5 eV of the Fermi level it is lowest (0.34) at −1.25 eV."]}, "run_times": {"this_property": ["Our DFT code, r²SCAN single point with density of states (10 atoms, 256 k-points, 1,575-point k-mesh for the density of states): 32 s on 16 vCPUs (AMD EPYC)."]}}